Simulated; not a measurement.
{"formula": "CsRbGeTeS2", "space_group": "C2/m", "property": "band gap", "method": {"name": "HSE06, without phonons or spin–orbit coupling, but for the values that name the coupling", "program": "dft", "known_error": "In our tests on 150 semiconductors to which it gave 1 to 4 eV, HSE06 missed the measured gap by 0.3 eV on average, and was up to about 1 eV too narrow in ionic ones."}, "notes": ["HSE06's band edges were sought on its k-mesh, at points where the ground state's bands lie at or near their edges, and where its own levels pointed to a narrower gap. So a place that symmetry doesn't fix is usually taken from those bands, and is only rough.", "The change that spin–orbit coupling makes to the gap is from HSE06 made self-consistent with it.", "Coordinates of k are in the reciprocal axes of the conventional cell."], "structure": {"cell": {"a": 14.604, "b": 7.371, "c": 10.35, "beta": 128.61}, "sites": [["Cs", "4i", 0.1828, 0, 0.7976], ["Rb", "4i", 0.4072, 0, 0.6639], ["Ge", "4i", 0.1163, 0, 0.1851], ["Te", "4i", 0.3158, 0, 0.2562], ["S", "4g", 0, 0.2283, 0], ["S", "4i", 0.1155, 0, 0.3926]], "relaxed_in": "r²SCAN+rVV10", "starting_structure": "a calculated one from the Open Quantum Materials Database"}, "values": {"band_gap_eV": 2.52, "gap_type": "indirect", "valence_top_at": "Γ", "conduction_bottom_at": "zone-boundary point k = (1, 0, −0.5)", "least_direct_gap_eV": 2.67, "least_direct_gap_at": "near k = (0.75, 0, −0.31)", "band_gap_with_spin_orbit_eV": 2.49, "least_direct_gap_with_spin_orbit_eV": 2.54}, "ground_state": {"method": "r²SCAN+rVV10", "program": "dft", "energy_above_hull_meV_per_atom": 34, "band_gap_eV": 1.9, "band_gap_with_spin_orbit_eV": 1.87, "magnetic_order": "none"}, "run_times": {"this_property": ["HSE06 single point with band energies, 2 runs (12 atoms): 15 s (12 k-points, bands at 1 k-point) and 36 s (3×3×3 k-mesh, bands at 7 k-points) on 16 vCPUs (Intel Xeon).", "HSE06+SOC single point with band energies (12 atoms, 12 k-points, bands at 1 k-point): 35 s on 32 vCPUs (Intel Xeon).", "Together these used 32 vCPU-minutes."]}}